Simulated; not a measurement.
{"formula": "Zn2AlO2N", "space_group": "Cmc2_1", "property": "point defect", "of": {"defect": "Si on Al's site"}, "method": {"name": "r²SCAN supercell at one k-point, searched from several starting structures in PBEsol, corrected for its size, and set against HSE06's band edges", "program": "VASP 6.6.1, with our DFT code for the band edges and the permittivity, and pydefect 0.10.1 for the correction", "known_error": "Twenty donors' levels were 0.15 eV from measured ones on average, but the seven deeper than 0.1 eV were 0.4 off and the worst 1.4; formation energies were 0.5 eV off for Schottky and Frenkel pairs, nearly all in halides, and a like calculation of neutral oxygen vacancies was 0.8 eV off."}, "notes": ["Charges from +1 to −1 were calculated, in a supercell of 72 atoms whose images lie 9.5 Å apart. There, at one mean-value k-point, away from Γ, VASP relaxed eleven defect structures with PBEsol, and then, with r²SCAN, the best at each charge that the defect held. A relaxation stops, often at its first step in the second functional, once it is predicted to gain under 4 meV more in the first or 8 meV in the second, and that gain is counted. One that runs out of steps may have up to 50 meV left. The size correction (after Kumagai and Oba) uses a static permittivity of 8.0 to 10.1 by axis.", "The remaining notes are on the crystal's structure and ground state.", "The gap of an oxide of Zn, Cd, In or tetravalent Sn in r²SCAN is often half the real one."], "caution": "Some of these results are doubtful; see the notes after them.", "values": {"host_band_gap_eV": 3.31, "stable_charges": [1, 0], "transition_levels": [{"charges": "+1/0", "above_valence_band_eV": 3.26, "below_conduction_band_eV": 0.05, "kind": "shallow donor"}], "formation_energy_with_fermi_level_at_valence_band_top_eV": {"+1": -2.1, "0": 1.16}, "formation_energy_with_fermi_level_in_mid_gap_eV": -0.45, "growth_for_these_energies": {"chemical_potentials_from_elements_at_0_K_eV": {"Si": -3.72, "Al": -3.59}, "in_equilibrium_with": ["the phases into which the crystal would decompose, in its place", "elemental Zn", "solid Zn₃N₂ from the Materials Project", "solid ZnAl₂O₄ from the Materials Project", "solid ZnO from the Materials Project", "solid ZnSiN₂ from the Materials Project"]}}, "structure": {"cell": {"a": 9.463, "b": 5.531, "c": 5.169}, "sites": [["Zn", "8b", 0.1594, 0.1751, 0], ["Al", "4a", 0, 0.3406, 0.4963], ["O", "8b", 0.1551, 0.1761, 0.6045], ["N", "4a", 0, 0.3548, 0.1405]], "relaxed_in": "r²SCAN", "starting_structure": "a calculated one from the Alexandria database"}, "ground_state": {"method": "r²SCAN", "program": "our DFT code", "energy_above_hull_meV_per_atom": 10, "magnetic_order": "none"}, "notes_on_the_results": {"notes": ["Aligned by the mean electrostatic potential, HSE06's valence-band top lies 0.75 eV below r²SCAN's, and its conduction-band bottom 0.25 eV above r²SCAN's, whose gap is 2.31 eV with the supercell's settings. Unless it is said below, a deep level stays put while those edges move, so its depth changes by that edge's shift.", "The level (+1/0) is shallow: no deeper state of its electron was found by a search that began in PBEsol, and a hydrogen-like model with a calculated band mass of 0.28 free-electron masses binds it by roughly 0.049 eV.", "At a charge of +1, it has 2 O at 1.70 Å and 2 N at 1.72 Å, where Al had 2 O at 1.81 Å and 2 N at 1.84 Å.", "By these energies the crystal can't form from N₂ and O₂ at 1000 K and 1 bar (−1.03 eV for N and −1.10 eV for O), so, of the growths that its competing phases allow, the one that needs the least of those gases is taken, whether or not it is the best. These energies put the crystal 10 meV per atom above its competing phases of other formulas, which is within the functional's error, so it is taken as level with them, which narrows the chemical potentials' range or fixes them.", "At a charge of −1 the extra electrons spread widely from each of the search's usual starting structures that settled in PBEsol, whose conduction band lies too low. So four distorted starting structures were relaxed again at a k-point where that band lies 1.16 eV higher. The lowest structure that kept those electrons localised was relaxed in r²SCAN at the usual k-point, and kept them there too.", "With the Fermi level at the valence-band top, the formation energy is 7.17 eV at a charge of −1. By these runs that charge is never stable, and in a larger cell the defect may not keep it.", "With the Fermi level less than 2.10 eV above the valence-band top its energy is below zero, so it would form until it had pushed the Fermi level back.", "Only the nearest neighbours are listed, so longer bonds may be left out. HSE06 often makes so wide a gap too narrow, by a few tenths of an eV or, in the widest, by over 2 eV, so levels may lie further from one edge or both than is given, and one just inside the true gap may be missed. The edges' error also passes into the formation energies of charged states, and of those with a shallow or localised carrier."]}, "run_times": {"this_property": ["Our DFT code, r²SCAN single point (12 atoms, 72 k-points): 8 s on 4 vCPUs (AMD EPYC).", "Our DFT code, HSE06 single point with band energies (12 atoms, 105 k-points, bands at 4 k-points): 80 s on 16 vCPUs (AMD EPYC).", "Our DFT code, r²SCAN single point with band energies (12 atoms, 126 k-points, bands at 4 k-points): 25 s on 4 vCPUs (Intel Xeon Platinum 8259CL).", "Our DFT code, r²SCAN DFPT Γ-point phonons, permittivity and Born charges with their ground state (12 atoms, 120 k-points, further k-points of its own for the field's response): 38 s on 16 vCPUs (AMD EPYC).", "pydefect, finite-size charge corrections, 11 runs: 2 to 3 s each on 4 vCPUs, summing to 30 s.", "Its runs, timed or not, include those on the perfect crystal, and any on an element, but not those behind its hull of competing phases."]}}